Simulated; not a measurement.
{"formula": "Au2Bi3", "space_group": "P2_1/m", "property": "Bader charges", "method": {"name": "r²SCAN+rVV10, with Bader's analysis of the density", "program": "our DFT code", "known_error": "In our tests on over 100 crystals, our DFT code's and VASP's mean charges of an element differed by 0.01 e in the median, and by about 0.3 e at most, in perchlorates, where our DFT code's match a calculation with all the electrons."}, "notes": ["Sites are numbered by element in the order of the structure's list, and are given only where an element's atoms differ by 0.05 e or more.", "A Bader charge is not an oxidation state: in a salt it's usually smaller, and in an alloy it also counts how the atoms share the space.", "Our own script averages the atoms' charges, and gives any maximum of the density on a bond between two like atoms of a non-metal or metalloid to those atoms.", "Electrons between the atoms, as in an electride, count as an atom's unless the density has a maximum there.", "The values leave out spin–orbit coupling."], "caution": "The crystal's structure or ground state is in some doubt; see the notes after the results.", "structure": {"cell": {"a": 7.431, "b": 4.411, "c": 8.714, "beta": 103.32}, "sites": [["Au", "2e", 0.1602, 0.25, 0.1663], ["Au", "2e", 0.2757, 0.25, 0.5148], ["Bi", "2e", 0.5532, 0.25, 0.3097], ["Bi", "2e", 0.7731, 0.25, 0.0226], ["Bi", "2e", 0.9523, 0.25, 0.6529]], "relaxed_in": "r²SCAN+rVV10", "starting_structure": "a calculated one from the Alexandria database"}, "values": {"mean_charges_e": {"Au": -0.64, "Bi": 0.43}, "charges_of_unlike_sites_e": {"Bi1": 0.45, "Bi2": 0.34, "Bi3": 0.48}, "mean_basin_volumes_Å3": {"Au": 24.6, "Bi": 29.9}}, "ground_state": {"method": "r²SCAN+rVV10", "program": "our DFT code", "energy_above_hull_meV_per_atom": 41, "magnetic_order": "none"}, "notes_on_the_results": {"notes": ["The remaining notes are on the crystal's structure and ground state.", "Learned potentials relaxed some other structures of this formula and put them higher, and DFT didn't calculate them, so one may still be lower."]}, "run_times": {"this_property": ["Our DFT code, r²SCAN+rVV10 single point with Bader charges (10 atoms, 320 k-points): 33 s on 16 vCPUs (Intel Xeon)."]}}